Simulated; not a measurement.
{"formula": "PbPtO4", "space_group": "C2/m", "property": "band gap", "method": {"name": "HSE06, without phonons or spin–orbit coupling, but for the values that name the coupling", "program": "dft", "known_error": "We have no test on such crystals, and in our tests on nine compounds of Pd, Pt or Ir without moments, none an oxide, fluoride or chloride, HSE06 missed the measured gap by 0.3 eV on average, either way."}, "notes": ["HSE06's band edges were sought on its k-mesh, at points where the ground state's bands lie at or near their edges, and where its own levels pointed to a narrower gap. So a place that symmetry doesn't fix is usually taken from those bands, and is only rough.", "The change that spin–orbit coupling makes to the gap is from HSE06 made self-consistent with it.", "Coordinates of k are in the reciprocal axes of the conventional cell."], "structure": {"cell": {"a": 8.319, "b": 3.245, "c": 5.708, "beta": 104.84}, "sites": [["Pb", "2a", 0, 0, 0], ["Pt", "2d", 0, 0.5, 0.5], ["O", "4i", 0.1154, 0, 0.4032], ["O", "4i", 0.3745, 0, 0.1524]], "relaxed_in": "r²SCAN+rVV10", "starting_structure": "a calculated one from the Alexandria database"}, "values": {"band_gap_eV": 2.27, "gap_type": "indirect", "valence_top_at": "near k = (0, 0.11, 0.5)", "conduction_bottom_at": "Γ", "least_direct_gap_eV": 2.53, "least_direct_gap_at": "Γ", "band_gap_with_spin_orbit_eV": 2.13, "least_direct_gap_with_spin_orbit_eV": 2.5}, "ground_state": {"method": "r²SCAN+rVV10", "program": "dft", "energy_above_hull_meV_per_atom": 100, "band_gap_eV": 1.36, "band_gap_with_spin_orbit_eV": 1.26, "magnetic_order": "none"}, "run_times": {"this_property": ["HSE06 single point with band energies, 2 runs (6 atoms): 6 s (50 k-points, bands at 1 k-point) and 11 s (225 k-points, bands at 8 k-points) on 16 vCPUs (Intel Xeon).", "HSE06+SOC single point with band energies (6 atoms, 50 k-points, bands at 1 k-point): 15 s on 16 vCPUs (Intel Xeon).", "Together these used 8.5 vCPU-minutes."]}}